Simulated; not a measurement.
{"series": "The ions of YCl₃₋ₙ(SMe)ₙ, in the gas", "what_changes": "the number of Cl ligands that SMe replaces, n", "about": "These values are gathered from the members' own records, and the series may have further members that aren't given here. A pair of members is compared in the methods that have both. The methods disagree on it if two put it in opposite orders, each by more than any stated margin, and it's otherwise too close to tell if one is within that margin. Signs are counted likewise. A percentage is null where the mean size is within the margin. Agreement between methods doesn't show that they're right.", "quantities": [{"quantity": "the vertical ionisation energy, in eV", "methods_and_checks": ["Single points in PySCF, in a triple-zeta basis with diffuse functions (quadruple zeta for CCSD(T)), on ωB97X-D3(BJ) structures, with a shared spin–orbit shift and, unless the value is vertical, zero-point energy. A member may never have been made. The check that follows covers only the members that are marked as within it. On 24 measured vertical ionisation energies of transition metals' compounds (d⁰ and d¹⁰ halides and oxides, metallocenes and two carbonyls), ωB97M-V is off by a mean of 0.22 eV (2.3%), which passes the limit of 5% that was set beforehand, as do its trends."], "members": [{"member": "YCl3", "ωB97M-V": 11.57, "PBE0-D3(BJ)": 10.98, "r²SCAN-D4": 10.68, "B2GP-PLYP-D3(BJ)": 11.35, "CCSD(T)": 11.66}, {"member": "YCl2(SMe)", "ωB97M-V": 9.35, "PBE0-D3(BJ)": 9.26, "r²SCAN-D4": 9.21, "B2GP-PLYP-D3(BJ)": 9.32, "CCSD(T)": 9.42}, {"member": "Y(SMe)3", "ωB97M-V": 8.87, "PBE0-D3(BJ)": 8.29, "r²SCAN-D4": 8.01, "B2GP-PLYP-D3(BJ)": 8.81, "CCSD(T)": 8.85}], "agreement": {"margin": 0.05, "all methods": {"on_each_member's_sign": {"agree": 3, "disagree": 0}, "on_each_pair's_order": {"agree": 3, "disagree": 0}}, "PBE0-D3(BJ) against ωB97M-V": {"on_each_member's_sign": {"agree": 3, "disagree": 0}, "on_each_pair's_order": {"agree": 3, "disagree": 0}, "mean_difference": -0.42, "mean_absolute_difference_as_percent_of_the_mean_size": 4.2, "mean_absolute_difference_in_changes_between_members_as_percent_of_their_mean_size": 18.5}, "r²SCAN-D4 against ωB97M-V": {"on_each_member's_sign": {"agree": 3, "disagree": 0}, "on_each_pair's_order": {"agree": 3, "disagree": 0}, "mean_difference": -0.63, "mean_absolute_difference_as_percent_of_the_mean_size": 6.3, "mean_absolute_difference_in_changes_between_members_as_percent_of_their_mean_size": 27.8}, "B2GP-PLYP-D3(BJ) against ωB97M-V": {"on_each_member's_sign": {"agree": 3, "disagree": 0}, "on_each_pair's_order": {"agree": 3, "disagree": 0}, "mean_difference": -0.103, "mean_absolute_difference_as_percent_of_the_mean_size": 1.0, "mean_absolute_difference_in_changes_between_members_as_percent_of_their_mean_size": 7.0}, "CCSD(T) against ωB97M-V": {"on_each_member's_sign": {"agree": 3, "disagree": 0}, "on_each_pair's_order": {"agree": 3, "disagree": 0}, "mean_difference": 0.0467, "mean_absolute_difference_as_percent_of_the_mean_size": 0.6, "mean_absolute_difference_in_changes_between_members_as_percent_of_their_mean_size": 4.1}}}, {"quantity": "the adiabatic ionisation energy, in eV", "methods_and_checks": ["Single points in PySCF, in a triple-zeta basis with diffuse functions (quadruple zeta for CCSD(T)), on ωB97X-D3(BJ) structures, with a shared spin–orbit shift and, unless the value is vertical, zero-point energy. A member may never have been made. Each ion has the lowest form that any start reached. Other isomers weren't searched for, and may lie lower. The check that follows covers only the members that are marked as within it. On 23 measured adiabatic ionisation energies of transition metals' compounds (small oxides, carbonyls, Cp compounds and three monofluorides), ωB97M-V is off by a mean of 0.22 eV (2.9%), which passes the limit of 5% that was set beforehand, as do its trends."], "members": [{"member": "YCl3", "ωB97M-V": 10.6, "PBE0-D3(BJ)": 10.4, "r²SCAN-D4": 10.32, "B2GP-PLYP-D3(BJ)": 10.6, "CCSD(T)": 10.72}, {"member": "YCl2(SMe)", "ωB97M-V": 8.65, "PBE0-D3(BJ)": 8.54, "r²SCAN-D4": 8.5, "B2GP-PLYP-D3(BJ)": 8.63, "CCSD(T)": 8.72}, {"member": "Y(SMe)3", "ωB97M-V": 8.01, "PBE0-D3(BJ)": 7.81, "r²SCAN-D4": 7.74, "B2GP-PLYP-D3(BJ)": 7.94, "CCSD(T)": 8.1}], "agreement": {"margin": 0.05, "all methods": {"on_each_member's_sign": {"agree": 3, "disagree": 0}, "on_each_pair's_order": {"agree": 3, "disagree": 0}}, "PBE0-D3(BJ) against ωB97M-V": {"on_each_member's_sign": {"agree": 3, "disagree": 0}, "on_each_pair's_order": {"agree": 3, "disagree": 0}, "mean_difference": -0.17, "mean_absolute_difference_as_percent_of_the_mean_size": 1.9, "mean_absolute_difference_in_changes_between_members_as_percent_of_their_mean_size": 3.5}, "r²SCAN-D4 against ωB97M-V": {"on_each_member's_sign": {"agree": 3, "disagree": 0}, "on_each_pair's_order": {"agree": 3, "disagree": 0}, "mean_difference": -0.233, "mean_absolute_difference_as_percent_of_the_mean_size": 2.6, "mean_absolute_difference_in_changes_between_members_as_percent_of_their_mean_size": 5.0}, "B2GP-PLYP-D3(BJ) against ωB97M-V": {"on_each_member's_sign": {"agree": 3, "disagree": 0}, "on_each_pair's_order": {"agree": 3, "disagree": 0}, "mean_difference": -0.03, "mean_absolute_difference_as_percent_of_the_mean_size": 0.3, "mean_absolute_difference_in_changes_between_members_as_percent_of_their_mean_size": 2.7}, "CCSD(T) against ωB97M-V": {"on_each_member's_sign": {"agree": 3, "disagree": 0}, "on_each_pair's_order": {"agree": 3, "disagree": 0}, "mean_difference": 0.0933, "mean_absolute_difference_as_percent_of_the_mean_size": 1.0, "mean_absolute_difference_in_changes_between_members_as_percent_of_their_mean_size": 1.9}}}, {"quantity": "the adiabatic electron affinity, in eV", "methods_and_checks": ["Single points in PySCF, in a triple-zeta basis with diffuse functions (quadruple zeta for CCSD(T)), on ωB97X-D3(BJ) structures, with a shared spin–orbit shift and, unless the value is vertical, zero-point energy. A member may never have been made. Each ion has the lowest form that any start reached. Other isomers weren't searched for, and may lie lower. The check that follows covers only the members that are marked as within it. On 36 measured adiabatic electron affinities of transition metals' compounds (mostly oxides and carbonyls, with only two halides), ωB97M-V is off by a mean of 0.20 eV (9.8%), which passes the limit of 12% that was set beforehand, as do its trends."], "members": [{"member": "YCl3", "ωB97M-V": 1.45, "PBE0-D3(BJ)": 1.54, "r²SCAN-D4": 1.59, "B2GP-PLYP-D3(BJ)": 1.52, "CCSD(T)": 1.55}, {"member": "YCl2(SMe)", "ωB97M-V": 1.26, "PBE0-D3(BJ)": 1.35, "r²SCAN-D4": 1.4, "B2GP-PLYP-D3(BJ)": 1.34, "CCSD(T)": 1.4}, {"member": "Y(SMe)3", "ωB97M-V": 0.9, "PBE0-D3(BJ)": 0.97, "r²SCAN-D4": 1.02, "B2GP-PLYP-D3(BJ)": 0.98, "CCSD(T)": 1.07}], "agreement": {"margin": 0.05, "all methods": {"on_each_member's_sign": {"agree": 3, "disagree": 0}, "on_each_pair's_order": {"agree": 3, "disagree": 0}}, "PBE0-D3(BJ) against ωB97M-V": {"on_each_member's_sign": {"agree": 3, "disagree": 0}, "on_each_pair's_order": {"agree": 3, "disagree": 0}, "mean_difference": 0.0833, "mean_absolute_difference_as_percent_of_the_mean_size": 6.9, "mean_absolute_difference_in_changes_between_members_as_percent_of_their_mean_size": 3.6}, "r²SCAN-D4 against ωB97M-V": {"on_each_member's_sign": {"agree": 3, "disagree": 0}, "on_each_pair's_order": {"agree": 3, "disagree": 0}, "mean_difference": 0.133, "mean_absolute_difference_as_percent_of_the_mean_size": 11.1, "mean_absolute_difference_in_changes_between_members_as_percent_of_their_mean_size": 3.6}, "B2GP-PLYP-D3(BJ) against ωB97M-V": {"on_each_member's_sign": {"agree": 3, "disagree": 0}, "on_each_pair's_order": {"agree": 3, "disagree": 0}, "mean_difference": 0.0767, "mean_absolute_difference_as_percent_of_the_mean_size": 6.4, "mean_absolute_difference_in_changes_between_members_as_percent_of_their_mean_size": 1.8}, "CCSD(T) against ωB97M-V": {"on_each_member's_sign": {"agree": 3, "disagree": 0}, "on_each_pair's_order": {"agree": 3, "disagree": 0}, "mean_difference": 0.137, "mean_absolute_difference_as_percent_of_the_mean_size": 11.4, "mean_absolute_difference_in_changes_between_members_as_percent_of_their_mean_size": 12.7}}}, {"quantity": "the peak of the total cross section for ionisation by electrons, in Å²", "methods_and_checks": ["The binary-encounter-Bethe (BEB) model, on PySCF's Hartree–Fock orbitals with its threshold moved to DFT's ionisation energy, or on G₀W₀'s levels from ωB97X-D3(BJ). Both have core potentials beyond Ne. On 1 measured peak cross section of a transition metal's compound, BEB on Hartree–Fock's levels is off by 0.30 Å² (2.0%), but that is too few to judge."], "members": [{"member": "YCl3", "BEB on Hartree–Fock's levels": 13.1, "BEB on G₀W₀'s levels": 14.6}, {"member": "YCl2(SMe)", "BEB on Hartree–Fock's levels": 16.7, "BEB on G₀W₀'s levels": 18.6}, {"member": "Y(SMe)3", "BEB on Hartree–Fock's levels": 24.2, "BEB on G₀W₀'s levels": 27.2}], "agreement": {"BEB on G₀W₀'s levels against BEB on Hartree–Fock's levels": {"on_each_member's_sign": {"agree": 3, "disagree": 0}, "on_each_pair's_order": {"agree": 3, "disagree": 0}, "mean_difference": 2.13, "mean_absolute_difference_as_percent_of_the_mean_size": 11.9, "mean_absolute_difference_in_changes_between_members_as_percent_of_their_mean_size": 13.5}}}, {"quantity": "the mean static electronic polarisability, in Å³", "methods_and_checks": ["ωB97M-V without its VV10 term, in PySCF, with all electrons in x2c-TZVPPall and diffuse functions. The polarisability is the electronic part alone, from the dipole in small static fields. The check that follows covers only the members that are marked as within it. On 16 measured polarisabilities (of hydrides, halides, three metallocenes and OsO4), ωB97M-V is off by a mean of 0.31 Å³ (3.6%), which passes the limit of 6% that was set beforehand, as do its trends."], "members": [{"member": "YCl3", "ωB97M-V": 11.7}, {"member": "YCl2(SMe)", "ωB97M-V": 15.1}, {"member": "Y(SMe)3", "ωB97M-V": 21.9}]}]}